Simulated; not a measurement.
{"formula": "In3Al", "space_group": "R-3m", "property": "optical response and colour of a metal", "method": {"name": "r²SCAN", "program": "dft", "known_error": "In our tests on 21 metals, its reflectance near 633 nm missed the measured one by 4 percentage points in the median, but by 19 to 28 in copper, TiN and AuAl₂, and in an earlier test by 38 in VN."}, "notes": ["The spectrum is that of independent particles, without local fields or spin–orbit coupling. The free electrons' damping isn't calculated, but taken as 0.1 eV. The transitions between bands are smeared by 0.1 eV, and their lifetimes, which would smooth peaks and dips, are left out.", "A reflectance is a flat surface's at normal incidence, and the colour is that of its mirror reflection in daylight. They and ε are means over polarisations. The film is free-standing and has that mean ε, and the sunlight is AM1.5G. The sphere is far smaller than the wavelength, and a value for a range is a mean over photon energy.", "The lowest plasmon is taken as the first energy at which ε₁ rises through zero with an ε₂ under 2, or under 5 if that zero is sharp. The strongest peak of energy loss can lie far higher. Over 8 eV ε₁ often grazes zero, so the plasmon can be many eV wide, and another zero could have counted. Its energy hasn't been tested against measurement."], "structure": {"cell": {"a": 3.239, "c": 31.652}, "sites": [["In", "3a", 0, 0, 0], ["In", "6c", 0, 0, 0.243], ["Al", "3b", 0, 0, 0.5]], "relaxed_in": "r²SCAN", "starting_structure": "a calculated one from the Alexandria database"}, "values": {"unscreened_plasma_energy_of_free_electrons_eV": 9.59, "least_unscreened_plasma_energy_over_polarisations_eV": 8.69, "polarisation_of_plasmon_and_onset": "across c", "lowest_plasmon_eV": 11.63, "interband_onset_eV": null, "reflectance_percent": {"450 nm": 93, "550 nm": 92, "633 nm": 92, "650 nm": 92}, "permittivity_at_633_nm": {"ε1": -47, "ε2": 14}, "interband_ε2": {"0.5 eV": 169, "0.75 eV": 127, "1 eV": 71, "1.25 eV": 53, "1.5 eV": 28, "2 eV": 13, "3 eV": 3.4, "5 eV": 0.71}, "plasmonic_quality_−ε1/ε2_at_633_nm": 3.3, "colour_CIELAB": {"L*": 97, "a*": 0, "b*": 0, "C*": 0}, "sunlight_absorbed_by_an_opaque_piece_percent": 8, "daylight_through_a_10_nm_film_percent": 13, "width_of_hyperbolic_range_eV": 0.0, "absorption_of_a_small_sphere_in_water_um2_per_um3": {"400 to 700 nm": 2.5, "700 to 1350 nm": 0.68}, "mean_interband_ε2_from_800_to_2500_nm": 85}, "ground_state": {"method": "r²SCAN", "program": "dft", "energy_above_hull_meV_per_atom": 131, "magnetic_order": "none"}, "notes_on_the_results": {"notes": ["The free electrons' plasma energy is 9.59 eV (10.0 across c and 8.7 along c). The plasmon is given for light polarised across c, where the crystal conducts best. With the transitions between bands, the lowest plasmon lies at 11.63 eV, where that polarisation's ε₁ rises through zero and ε₂, with the free electrons' part, is 0.05.", "For light polarised across c, the ε₂ of the transitions between bands is already over 1 at 0.3 eV, the lowest energy that is looked at, so no onset is given. But it falls under 1 higher up. Counting only energies below 5 eV, it stays there longest from 4.27 eV, and that stretch lasts up to 18 eV, as far as is looked. A clear window, in which it stays under 1 just above the plasmon, is looked for only where the plasmon lies under 5 eV.", "At 633 nm, depending on the polarisation, it reflects 93% across c and 91% along c, a contrast of 2 points.", "The absorption of a small sphere of it in water has no strong, clear peak between 0.5 and 5 eV, but rises to 44 μm² per μm³ by 5 eV. The sphere's plasmon needs ε₁ near −3.5 and a small ε₂.", "The remaining notes are on the crystal's structure and ground state.", "Another structure of this formula, one built by analogy with a form of TlIn₃, in space group P4/mmm, lies 9 meV per atom below the crystal."]}, "run_times": {"this_property": ["r²SCAN single point with independent-particle optics (4 atoms, 675 k-points, 52 bands, k·p interpolation between the k-points): 48 s on 4 vCPUs (AMD EPYC)."]}}